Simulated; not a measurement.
{"formula": "MnInO3", "space_group": "P6_3cm", "property": "lattice thermal conductivity", "of": {"temperature_K": 600}, "method": {"name": "the phonons' Boltzmann equation with three-phonon, four-phonon and isotope scattering but none by spins, and wave-like tunnelling between branches, on forces from r²SCAN+U", "program": "The DFT code, phono3py 4.13 and FourPhonon 1.3, with our own scripts for the force constants", "known_error": "In our test of r²SCAN near 300 K on 7 crystals with such strongly damped phonons, it was typically a factor of 1.4 from the measured value, and mostly too low. None of those was a metal or a magnet, or held hydrogen."}, "notes": ["The crystal is taken as perfectly ordered, and any mixing of its elements on one kind of site, as in a solid solution, would usually lower the conductivity, and greatly if their masses differ widely.", "The conductivity is a mean over directions, for the perfect lattice as it is at 0 K, whether or not that survives to this temperature.", "The force constants were fitted to the forces in 48 randomly displaced supercells, with Born charges found by perturbation theory with PBEsol+U, on the crystal as relaxed in that, with a U of 3.9 eV on Mn.", "The strongest bonds set the cubic forces' share, which says little of a loosely held atom.", "The carriers' medians are weighted by the heat that each mode carries, and that of the free path needn't be the product of the other two. These medians follow whichever modes still carry the heat, so more scattering can raise them.", "Branches are counted from the lowest at each wavevector.", "The phonons' mesh has 147 wavevectors, and a listed mode's share of the heat is that of all its equivalent wavevectors together. The modes nearest Γ also stand for the longer waves that the mesh misses, so their shares, and those of the lowest frequencies, depend on the mesh. The four-phonon rates are sampled at random, so the lifetime and share of a mode that is scattered mostly that way can be far off.", "Tunnelling between branches is in the conductivity, and is left out of the shares of the heat and of the medians.", "An element's sites are numbered in the order in which the structure lists them.", "The heat capacity and the diffusivity too are the vibrations' alone.", "Wavevectors q are in the reciprocal axes of the conventional cell.", "The remaining notes are on the crystal's structure and ground state.", "In our tests on oxides, the gap in r²SCAN with a U missed measured ones by 0.5 eV on average, and was about as often too wide as too narrow.", "r²SCAN+U can choose the wrong magnetic order, or give one to a crystal that really has none."], "caution": "Some of these results are doubtful; see the notes after them.", "values": {"conductivity_W_per_m_K": 3.0, "conductivity_by_axis_W_per_m_K": {"a": 2.7, "b": 2.7, "c": 3.6}, "isotopically_pure_conductivity_W_per_m_K": 3.0, "conductivity_in_100_nm_grains_W_per_m_K": 2.5, "conductivity_by_axis_within_one_100_nm_grain_W_per_m_K": {"a": 2.3, "b": 2.3, "c": 2.8}, "frequency_below_which_heat_is_carried_in_100_nm_grains_cm-1": {"50%": 82, "90%": 342}, "percent_of_heat_by_the_lowest_three_branches_in_100_nm_grains": 44, "lattice_thermal_diffusivity_mm2_per_s": 0.9, "isochoric_heat_capacity_MJ_per_m3_K": 3.34, "heat_carriers": {"median_free_path_nm": 13, "median_speed_km_per_s": 3.0, "median_lifetime_ps": 4.1, "percent_of_heat_capacity_that_carries_half_the_heat": 0.52}, "frequency_below_which_heat_is_carried_cm-1": {"50%": 59, "90%": 231}, "percent_of_heat_by_frequency_cm-1": {"0 to 50": 43, "50 to 100": 27, "100 to 150": 11, "150 to 200": 6, "200 to 250": 2, "250 to 300": 1, "300 to 350": 1, "350 to 400": 1, "400 to 450": 2, "over 450": 5}, "percent_of_heat_by_branch": {"1": 22, "2": 33, "3": 1, "4": 4, "5": 3, "6": 8, "7 to 90": 30}, "modes_that_carry_the_most_heat": [{"branch": 2, "at": "q = (1/7, 0, 0)", "equivalent_wavevectors": 6, "frequency_cm-1": 36, "speed_km_per_s": 3.6, "lifetime_ps": 23, "percent_of_heat": 12.1}, {"branch": 2, "at": "q = (1/7, 0, 1/3)", "equivalent_wavevectors": 12, "frequency_cm-1": 45, "speed_km_per_s": 3.5, "lifetime_ps": 10, "percent_of_heat": 9.5}, {"branch": 1, "at": "q = (0, 0, 1/3)", "equivalent_wavevectors": 2, "frequency_cm-1": 38, "speed_km_per_s": 3.8, "lifetime_ps": 26, "percent_of_heat": 6.3}, {"branch": 2, "at": "q = (0, 0, 1/3)", "equivalent_wavevectors": 2, "frequency_cm-1": 38, "speed_km_per_s": 3.8, "lifetime_ps": 26, "percent_of_heat": 6.3}, {"branch": 1, "at": "q = (1/7, 0, 0)", "equivalent_wavevectors": 6, "frequency_cm-1": 25, "speed_km_per_s": 2.8, "lifetime_ps": 18, "percent_of_heat": 5.7}, {"branch": 6, "at": "q = (1/7, 1/7, 0)", "equivalent_wavevectors": 6, "frequency_cm-1": 99, "speed_km_per_s": 5.7, "lifetime_ps": 4.2, "percent_of_heat": 4.3}, {"branch": 1, "at": "q = (1/7, 0, 1/3)", "equivalent_wavevectors": 12, "frequency_cm-1": 44, "speed_km_per_s": 3.1, "lifetime_ps": 4.0, "percent_of_heat": 2.9}, {"branch": 4, "at": "q = (1/7, 0, 0)", "equivalent_wavevectors": 6, "frequency_cm-1": 58, "speed_km_per_s": 5.8, "lifetime_ps": 1.9, "percent_of_heat": 2.5}], "heat_capacity_weighted_anharmonic_linewidth_percent_of_frequency": 6.7, "cubic_forces_at_classical_thermal_displacements_percent_of_harmonic": 23, "four_phonon_percent_of_heat_carrying_phonons_scattering": 15, "tunnelling_percent_of_conductivity": 30}, "structure": {"cell": {"a": 5.912, "c": 11.477}, "sites": [["Mn", "6c", 0.3347, 0, 0], ["In", "2a", 0, 0, 0.228], ["In", "4b", "1/3", "2/3", 0.2634], ["O", "2a", 0, 0, 0.026], ["O", "4b", "1/3", "2/3", 0.4831], ["O", "6c", 0.3097, 0, 0.8348], ["O", "6c", 0.3591, 0, 0.1646]], "relaxed_in": "r²SCAN+U (U = 1.7 eV on Mn)", "starting_structure": "a calculated one from the Materials Project"}, "ground_state": {"method": "r²SCAN+U", "program": "dft", "energy_above_hull_meV_per_atom": 0, "magnetic_order": "ferrimagnetic"}, "notes_on_the_results": {"notes": ["The forces are those of the ferrimagnetic state that was calculated, at 0 K. Its spins or orbitals then have less symmetry than the crystal, so the fit averages the force constants over their domains, and misses the harmonic forces by 1.5%. Heat that the spins carry is left out, and so is their scattering of phonons. That scattering would lower the lattice's part, above all where the spins are disordered. In our test at 300 K, MnF₂, MnO and MnTe, and NiO and Fe₂O₃ with a U, came out at 0.7 to 1.4 times their measured conductivities, but Cr₂O₃ at 3.4 times.", "The conductivity would be 26% higher without four-phonon scattering, and unchanged in the relaxation-time approximation.", "Our own correction for the longest sound waves, which phono3py's mesh samples poorly, gives 14% of the conductivity.", "The grains' walls are taken to scatter every phonon. The conductivity in grains includes 0.88 W/(m K) of tunnelling, which was calculated again with the walls' scattering added to the modes' widths. The values by axis within one grain include tunnelling.", "Tunnelling isn't calculated again for the mean values without four-phonon scattering and with one isotope of each element, but is held at 0.88 W/(m K).", "By the fitted force constants, the lowest optical mode at Γ is 43 cm⁻¹, moving the atoms mostly along c, with 74% of its kinetic energy on In (74% on In2) and 25% on O (13% on O2); and the lowest mode of the waves that double the cell, at A, is 56 cm⁻¹, moving the atoms mostly perpendicular to c, with 60% of its kinetic energy on In (40% on In2 and 20% on In1), 20% on Mn and 20% on O. A mode can be low because its atoms are heavy, so these shares needn't show which atom is held most loosely.", "At 600 K its phonons are strongly damped. Heat then also shifts their frequencies, which is left out, and can change the value by a third or more.", "A separate calculation of its harmonic spectrum, by frozen waves, found no imaginary mode at its own wavevectors.", "The remaining notes are on the crystal's structure and ground state.", "The crystal's relaxation began in space group P-3c1 with 30 atoms in the primitive cell, and didn't keep that symmetry."]}, "run_times": {"this_property": ["Drawing of randomly displaced supercells: 3 s on 4 vCPUs (Intel Xeon).", "r²SCAN+U single point, 52 runs (spin-polarised): from 41 s (90 atoms, 2×2×2 k-mesh) to 2.8 min (150 atoms, 6 k-points) on 16 vCPUs, summing to 87 min.", "PBEsol+U single point, 2 runs (30 atoms, 32 k-points, spin-polarised): 35 to 48 s each on 4 vCPUs (AMD EPYC).", "PBEsol+U single point (30 atoms, 120 k-points, spin-polarised): 34 s on 16 vCPUs (AMD EPYC).", "PBEsol+U search for the lowest filling of the orbitals (30 atoms, 9 k-points, spin-polarised, light settings): 21 s on 4 vCPUs (AMD EPYC).", "PBEsol+U relaxation (30 atoms, 32 k-points, spin-polarised, 7 steps): 34 s on 16 vCPUs (AMD EPYC).", "PBEsol+U single point with band energies, 2 runs (30 atoms, 120 k-points, spin-polarised): 49 s (bands at 51 k-points) and 55 s (bands at 15 k-points) on 16 vCPUs.", "PBEsol+U DFPT permittivity and Born charges with their ground state (30 atoms, 81 k-points, 640-point k-mesh for the field's response in a reduced basis, spin-polarised): 11 min on 32 vCPUs (AMD EPYC).", "phono3py and FourPhonon, phonon Boltzmann transport with three-phonon scattering and randomly sampled four-phonon processes, after a fit of force constants to given forces (30 atoms, 147 three-phonon q-points): 9.6 min on 16 vCPUs (AMD EPYC).", "Together these used 33 vCPU-hours."]}}